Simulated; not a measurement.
{"stack_from_the_bottom_up": "Mo(110) | about 3 O atoms per nm² | Cu(111)", "subject": "The electrical resistance and the adhesion of a join that holds foreign atoms, such as an etch, a precursor or the air leaves, as at the floor of a via in a chip's wiring.", "series": ["Mo(110) | about 3 O atoms per nm² | another conductor (what changes is that conductor, and with it the match of the lattices)", "Cu(111) | about 3 O atoms per nm² | another conductor (what changes is that conductor, and with it the match of the lattices)", "O between Mo(110) and Cu(111) (what changes is its amount)"], "method": {"structure": "Plane-wave PAW r²SCAN in our DFT code, at 0 K, with a smooth cutoff centred on 540 eV and no spin–orbit coupling. The slab has 126 atoms and 77 Å², with vacuum beyond it and a dipole correction. Its crystals share one plane lattice, at which each bulk was relaxed along the normal. Each lead's outer planes keep that bulk's spacing, and the upper ones move as one block. The rest was relaxed with 12 k-points in the plane and 0.2 eV of Gaussian smearing, without spin.", "search": "The learned potentials PET-MAD-XS and PET-MAD proposed forms, in 720 relaxations and short anneals. Those varied each crystal's translation and twin, the foreign atoms' places, and the number of each lead's atoms at its face (by whole formula units), which come from or go to its bulk. 4 of 4 independent searches ended within 0.01 J/m² of PET-MAD's lowest. r²SCAN relaxed 12 forms, and the lowest that kept both leads' crystals whole is given, whose start PET-MAD had put 0.02 J/m² over its own. The faces, their orientation and the repeat were chosen, and the foreign atoms were kept at the join and from forming a gas's molecules, so their loss wasn't tried.", "resistance": "Landauer transmission at zero bias between two semi-infinite perfect crystals, from plane-wave PAW DFT in our DFT code, in r²SCAN, PBEsol and LAK (the meta-GGA of Lebeda, Aschebrock and Kümmel), all on one structure. The junction's potential comes from a slab of 251 atoms, with about 15 Å or more of each crystal, k-points that span 38 Å or more, a Gaussian smearing of 0.1 eV and no search for lower electronic states. Each crystal's potential comes from a bulk run of its own. The plane waves fade out smoothly around 540 eV in r²SCAN, 510 eV in PBEsol and 570 eV in LAK. The conductance per area, G, is averaged over the electrons' energies at 300 K, with the atoms at rest, and is summed over 58 inequivalent k-points in r²SCAN, on a fixed mesh of 14×8. With G₁ and G₂ the perfect crystals' ballistic conductances, the specific resistance is 1/G − (1/G₁ + 1/G₂)/2, a formula that takes the arriving electrons' directions to be randomised. 1 fΩ m² is 10⁻¹⁵ Ω m².", "adhesion": "The work of separation is the least that was found for a cut at the join, with the foreign atoms free to take any place on either face, so a fast crack may need more. The leads' atoms only relax after each such move, though that can rebuild a face. None comes from or goes to the bulk on parting, so the faces keep any vacancies of the join. The potentials relaxed 818 partings, and r²SCAN their best 3. Those came from two independent searches, whose works differed by 0.02 J/m² (0.6%). They tried other places for the foreign atoms only in cuts that ran among them or within about a plane of the nearest, though then from any depth, and only relaxed the other cuts. Each half keeps the stack's plane lattice, and was shaken and relaxed by r²SCAN, with no other search for reconstructions. The energies are single points with 22 k-points and 0.15 eV of smearing, extrapolated to none, each with a search for lower electronic states, which tries other magnetic orders in r²SCAN only. PBEsol and RPBE use r²SCAN's structures, scaled evenly to their own mean volume of the two leads."}, "checks_and_errors": {"resistance": "This method missed its lab check. On sharp joins of 27 pairs of elemental metals, the main method differed from the resistances measured in cold, mostly sputtered multilayers by a factor of 1.8 on average, with 16 too high, and several off by over threefold. A magnet counted by a quarter of the sum of its two spins' resistances. Without the 4 pairs that mix most in those samples the mean factor was 1.6. Where two pairs' measurements differ by over 75%, it ordered them rightly 83% of the time. Through a layer of h-BN it was many orders of magnitude under the one measurement, whose transferred sheet may not have been in clean contact. We found no usable measurement for a conducting liner, a residue or a compound's join. As a second code, SIESTA with TBtrans repeated 88 of our smaller junctions in PBEsol, on the same structures and by the same formula. Of those, 53 had a liner or residue, and 81 were drawn at random. It gave no result on 2 more. It hadn't finished 2 more. Our DFT code's whole resistance differed from SIESTA's by a median 1.9%, and by at most 17%.", "adhesion": "Works of adhesion missed our lab check, on 12 similar pairs, nearly all with Cu. Clean cells at 0 K differed from the measurements, most of which were made hot, by 99% of their size on average (10 too high).", "our_tests_of_these_stacks": "In 12 stacks, longer leads with refined k-points moved the resistance by under 4%, but by 9% through graphene. In eight, denser k-points moved the work by under 1%. The structure is far less sure. Nearly tied forms have differed twofold in resistance. In ten such joins a repeat of 1.6 to 2 times the area, with nearly the same amount, changed the resistance by a median 11% and by up to 33%. It changed the work by a median 11% and by up to 43%, except that the weakest join's doubled. Those changes include any misses of the searches. In 12 drawn at random, a search of twice the effort from another seed ended over 0.01 J/m² lower twice and higher twice, by up to 0.09 J/m² (about 4% of a typical work). ", "limits": "A join with foreign atoms is in the lowest form that was found with the conductors' faces free to rearrange, and not as a process would leave it. Leads of one conductor are aligned or twinned, so their clean join has no ordinary grain boundary and little or no resistance, whereas two conductors' has its own. The repeat is too small for wide islands. Semilocal functionals can make an oxide or a halide conduct too well."}, "layers_in_r²SCAN": {"lower Mo": {"crystal": "bcc", "surface_cells": 11, "principal_strains_in_the_plane_percent": [1.7, -1.5], "strain_along_the_normal_percent": 0.0}, "O": {"atoms": {"O": 2}, "atoms_per_nm2": 2.6, "range_of_their_heights_A": 0.0}, "upper Cu": {"crystal": "fcc", "surface_cells": 14, "principal_strains_in_the_plane_percent": [1.5, -1.7], "strain_along_the_normal_percent": 0.0, "least_angle_between_its_closest_rows_and_those_of_the_crystal_below_deg": 4}, "atoms_added_to_the_lower_and_the_upper_lead's_perfect_face": [-1, 0]}, "resistance": {"by_method": {"r²SCAN": {"specific_resistance_fOhm_m2": 1.19, "conductance_per_fOhm_m2": 0.4818, "perfect_crystal's_ballistic_conductance_per_fOhm_m2": {"lower Mo": 1.15, "upper Cu": 1.12}, "percent_of_channels_reflected": {"lower Mo": 58.2, "upper Cu": 56.8}, "percent_that_must_reflect_for_want_of_a_channel_at_the_same_wavevector_of_this_cell": {"lower Mo": 8.0, "upper Cu": 5.0}, "change_in_the_resistance_on_every_other_k_point_percent": -0.1}, "PBEsol": {"specific_resistance_fOhm_m2": 1.15, "conductance_per_fOhm_m2": 0.4971, "perfect_crystal's_ballistic_conductance_per_fOhm_m2": {"lower Mo": 1.2, "upper Cu": 1.11}, "percent_of_channels_reflected": {"lower Mo": 58.4, "upper Cu": 55.4}, "percent_that_must_reflect_for_want_of_a_channel_at_the_same_wavevector_of_this_cell": {"lower Mo": 10.0, "upper Cu": 3.0}, "change_in_the_resistance_on_every_other_k_point_percent": 0.2}, "LAK": {"specific_resistance_fOhm_m2": 1.27, "conductance_per_fOhm_m2": 0.4612, "perfect_crystal's_ballistic_conductance_per_fOhm_m2": {"lower Mo": 1.1, "upper Cu": 1.12}, "percent_of_channels_reflected": {"lower Mo": 58.1, "upper Cu": 58.7}, "percent_that_must_reflect_for_want_of_a_channel_at_the_same_wavevector_of_this_cell": {"lower Mo": 5.0, "upper Cu": 7.0}, "change_in_the_resistance_on_every_other_k_point_percent": -0.6}}, "range_across_methods_as_percent_of_their_mean": 10.1, "what_it_adds_to_a_via_of_10_by_10_nm_in_r²SCAN_ohm": 11.9}, "adhesion": {"the weakest cut": {"work_of_separation_J_m2": {"r²SCAN": 2.79, "PBEsol": 3.03, "RPBE": 2.07}, "O_atoms_on_each_half": {"lower": 2, "upper": 0}, "outer_layers_of_each_relaxed_half_ending_at_its_face": {"lower": "11 Mo / 10 Mo + 1 Cu / 2 O", "upper": "14 Cu / 14 Cu / 13 Cu"}, "work_functions_of_the_parted_faces_in_r²SCAN_eV": {"lower half": 4.67, "upper half": 4.76}}}, "other_low_forms": [{"r²SCAN_energy_over_the_given_form_J_m2": 0.067, "atoms_added_to_the_lower_and_the_upper_lead's_perfect_face": [0, -1], "r²SCAN_specific_resistance_fOhm_m2": 1.14}, {"r²SCAN_energy_over_the_given_form_J_m2": 0.069, "atoms_added_to_the_lower_and_the_upper_lead's_perfect_face": [0, 0], "r²SCAN_specific_resistance_fOhm_m2": 1.07}], "with_copper_for_comparison": {"Cu(111) | about 3 O atoms per nm² | Cu(111)": {"specific_resistance_fOhm_m2": {"r²SCAN": 0.345, "PBEsol": 0.337, "LAK": 0.352}, "work_of_separation_J_m2": {"r²SCAN": 2.54, "PBEsol": 2.65, "RPBE": 1.66}}}, "bonds_and_charges_in_r²SCAN": {"O": {"its_atoms": {"O": {"atoms": 2, "mean_bader_charge_e": -1.16}}, "their_neighbours": {"O-O": {"shortest_A": 2.73}, "O-Cu": {"shortest_A": 2.61}, "O-Mo": {"shortest_A": 2.03, "within_2.53_A": {"for_each_atom": 4.0, "mean_A": 2.12}}}, "the_leads'_atoms_that_it_touches_beyond_that_range": {"Mo": {"atoms": 8, "mean_bader_charge_e": 0.35}}}, "the leads' deeper relaxed planes": {"lower Mo": {"Mo": {"atoms": 20, "mean_bader_charge_e": 0.02}}, "upper Cu": {"Cu": {"atoms": 28, "mean_bader_charge_e": 0.0}}}, "net_bader_charge_e_per_nm2": {"O": -3.0}}, "notes": ["From the bottom up, the repeat's layers of atoms around the O are 11 Mo / 10 Mo + 2 O / 14 Cu, with 2.2 and 2.3 Å between their mean heights. The plane there that the fewest bonds between the leads' atoms cross has 93% as many as in the lower crystal, counting a bond as fading from 2.77 to 3.09 Å.", "On parting, 1 Cu + 1 Mo of the leads moved by over 1 Å (up to 2.8), and the work includes whatever that rebuilding gains."], "structure": {"about": "The relaxed slab. Its first 22 atoms and its next 28 are perfect crystal, which the lower and the upper lead continue.", "cell_A": [[6.7784, 0.0, 0.0], [-0.1807, 11.4158, 0.0], [0.0, 0.0, 33.0]], "atoms_A": [["Mo", 1.15, 5.189, 8.729], ["Mo", 3.632, 4.151, 8.729], ["Mo", 6.113, 3.113, 8.729], ["Mo", 1.816, 2.076, 8.729], ["Mo", 4.297, 1.038, 8.729], ["Mo", 0.0, 0.0, 8.729], ["Mo", 2.301, 10.378, 8.729], ["Mo", 4.782, 9.34, 8.729], ["Mo", 0.485, 8.302, 8.729], ["Mo", 2.966, 7.265, 8.729], ["Mo", 5.447, 6.227, 8.729], ["Mo", 1.483, 3.632, 6.5], ["Mo", 3.964, 2.595, 6.5], ["Mo", 6.446, 1.557, 6.5], ["Mo", 2.149, 0.519, 6.5], ["Mo", 4.449, 10.897, 6.5], ["Mo", 0.152, 9.859, 6.5], ["Mo", 2.633, 8.821, 6.5], ["Mo", 5.115, 7.784, 6.5], ["Mo", 0.818, 6.746, 6.5], ["Mo", 3.299, 5.708, 6.5], ["Mo", 5.78, 4.67, 6.5], ["Cu", 0.448, 3.378, 23.866], ["Cu", 2.881, 2.563, 23.866], ["Cu", 5.315, 1.747, 23.866], ["Cu", 0.97, 0.932, 23.866], ["Cu", 3.404, 0.117, 23.866], ["Cu", 5.657, 10.717, 23.866], ["Cu", 1.313, 9.902, 23.866], ["Cu", 3.746, 9.086, 23.866], ["Cu", 6.18, 8.271, 23.866], ["Cu", 1.836, 7.455, 23.866], ["Cu", 4.269, 6.64, 23.866], ["Cu", -0.075, 5.825, 23.866], ["Cu", 2.358, 5.009, 23.866], ["Cu", 4.792, 4.194, 23.866], ["Cu", 5.795, 3.144, 25.931], ["Cu", 1.45, 2.328, 25.931], ["Cu", 3.884, 1.513, 25.931], ["Cu", 6.318, 0.697, 25.931], ["Cu", 1.793, 11.298, 25.931], ["Cu", 4.226, 10.482, 25.931], ["Cu", -0.118, 9.667, 25.931], ["Cu", 2.316, 8.851, 25.931], ["Cu", 4.749, 8.036, 25.931], ["Cu", 0.405, 7.221, 25.931], ["Cu", 2.838, 6.405, 25.931], ["Cu", 5.272, 5.59, 25.931], ["Cu", 0.928, 4.774, 25.931], ["Cu", 3.361, 3.959, 25.931], ["Mo", 0.111, 9.909, 15.414], ["Mo", 2.576, 8.774, 15.391], ["Mo", 5.028, 7.733, 15.393], ["Mo", 0.733, 6.943, 15.376], ["Mo", 3.309, 5.609, 15.326], ["Mo", 5.847, 4.598, 15.313], ["Mo", 3.984, 2.662, 15.309], ["Mo", 6.52, 1.651, 15.309], ["Mo", 2.19, 0.318, 15.417], ["Mo", 4.473, 10.926, 15.421], ["Mo", 0.454, 8.29, 13.197], ["Mo", 2.946, 7.267, 13.181], ["Mo", 5.441, 6.234, 13.175], ["Mo", 1.17, 5.163, 13.22], ["Mo", 3.671, 4.159, 13.143], ["Mo", 6.112, 3.104, 13.131], ["Mo", 1.83, 2.107, 13.224], ["Mo", 4.309, 1.024, 13.198], ["Mo", 0.002, -0.008, 13.198], ["Mo", 2.292, 10.386, 13.209], ["Mo", 4.763, 9.335, 13.204], ["Mo", 0.813, 6.738, 10.95], ["Mo", 3.294, 5.71, 10.949], ["Mo", 5.785, 4.678, 10.95], ["Mo", 1.492, 3.632, 10.96], ["Mo", 3.964, 2.582, 10.951], ["Mo", 6.452, 1.551, 10.955], ["Mo", 2.15, 0.523, 10.962], ["Mo", 4.446, 10.892, 10.966], ["Mo", 0.148, 9.862, 10.961], ["Mo", 2.624, 8.82, 10.961], ["Mo", 5.107, 7.787, 10.959], ["Cu", 4.596, 4.087, 17.592], ["Cu", 0.242, 3.272, 17.646], ["Cu", 2.736, 2.42, 17.722], ["Cu", 5.182, 1.628, 17.594], ["Cu", 0.865, 0.798, 17.697], ["Cu", 3.403, 0.01, 17.739], ["Cu", 5.706, 10.616, 17.728], ["Cu", 1.447, 9.813, 17.66], ["Cu", 3.908, 9.006, 17.628], ["Cu", 6.345, 8.204, 17.619], ["Cu", 1.961, 7.347, 17.661], ["Cu", 4.278, 6.54, 17.658], ["Cu", 6.603, 5.753, 17.694], ["Cu", 2.232, 4.882, 17.722], ["Cu", 3.285, 3.84, 19.744], ["Cu", 5.688, 3.035, 19.725], ["Cu", 1.347, 2.226, 19.735], ["Cu", 3.818, 1.403, 19.77], ["Cu", 6.235, 0.605, 19.765], ["Cu", 1.74, 11.199, 19.766], ["Cu", 4.204, 10.367, 19.772], ["Cu", -0.115, 9.558, 19.75], ["Cu", 2.325, 8.743, 19.738], ["Cu", 4.763, 7.919, 19.721], ["Cu", 0.403, 7.111, 19.734], ["Cu", 2.815, 6.285, 19.757], ["Cu", 5.21, 5.464, 19.751], ["Cu", 0.841, 4.659, 19.733], ["Cu", 1.869, 3.614, 21.803], ["Cu", 4.302, 2.8, 21.813], ["Cu", 6.733, 1.989, 21.809], ["Cu", 2.387, 1.173, 21.814], ["Cu", 4.825, 0.351, 21.828], ["Cu", 0.302, 10.955, 21.814], ["Cu", 2.743, 10.136, 21.813], ["Cu", 5.188, 9.314, 21.809], ["Cu", 0.847, 8.502, 21.807], ["Cu", 3.282, 7.688, 21.801], ["Cu", 5.715, 6.869, 21.801], ["Cu", 1.361, 6.055, 21.806], ["Cu", 3.789, 5.239, 21.815], ["Cu", 6.223, 4.423, 21.806], ["O", 1.83, 2.311, 15.282], ["O", 1.236, 4.974, 15.279]]}, "run_times": ["r²SCAN relaxation of a bulk crystal, in our DFT code, 2 runs (1 atoms): 4 to 5 s each on 8 vCPUs (AMD EPYC).", "r²SCAN relaxation of the bulk crystals on their common plane lattice, in our DFT code (1 atoms): 91 s on 8 vCPUs (AMD EPYC).", "search for the stack's forms with the learned potentials PET-MAD-XS and PET-MAD, 4 runs (127 atoms): 1,185 to 1,458 s each on 16 vCPUs (AMD EPYC, Intel Xeon).", "r²SCAN relaxation of the stack, in our DFT code, 12 runs (124 to 127 atoms): 755 to 2,623 s each on 16 vCPUs (AMD EPYC, AMD EPYC 9755, Intel Xeon, Intel Xeon 6975P-C, Intel Xeon Platinum 8259CL).", "r²SCAN single point of a strained bulk crystal, in our DFT code, 2 runs (1 atoms): 96 to 146 s each on 8 vCPUs (AMD EPYC).", "r²SCAN single point, in our DFT code, 3 runs (126 to 127 atoms): 1,124 to 3,094 s each on 32 vCPUs (AMD EPYC, AMD EPYC 9755).", "search for the weakest cut with the learned potentials PET-MAD-XS and PET-MAD, 2 runs (126 atoms): 215 to 369 s each on 16 vCPUs (AMD EPYC).", "r²SCAN relaxation of one of the parted halves, in our DFT code, 6 runs (56 to 70 atoms): 86 to 212 s each on 16 vCPUs (AMD EPYC, AMD EPYC 9755, Intel Xeon 6975P-C).", "r²SCAN single point, in our DFT code, 2 runs (57 to 69 atoms): 1,211 to 2,241 s each on 16 vCPUs (Intel Xeon 6975P-C, Intel Xeon Platinum 8259CL).", "PBEsol relaxation of a bulk crystal, in our DFT code, 2 runs (1 atoms): 4 to 7 s each on 8 vCPUs (AMD EPYC).", "PBEsol single point, in our DFT code, 2 runs (57 to 69 atoms): 305 to 358 s each on 16 vCPUs (AMD EPYC).", "RPBE relaxation of a bulk crystal, in our DFT code, 2 runs (1 atoms): 5 to 6 s each on 8 vCPUs (AMD EPYC).", "RPBE single point, in our DFT code, 2 runs (57 to 69 atoms): 356 to 1,125 s each on 16 vCPUs (AMD EPYC, Intel Xeon).", "PBEsol single point, in our DFT code (126 atoms): 43 s on one H100.", "RPBE single point, in our DFT code (126 atoms): 47 s on one H100.", "r²SCAN transmission in our DFT code, 3 runs (251 to 252 atoms): 143 to 146 s each on one H100.", "PBEsol transmission in our DFT code (251 atoms): 128 s on one H100.", "LAK transmission in our DFT code (251 atoms): 161 s on one H100."]}